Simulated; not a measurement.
{"formula": "Cu4Au3Zn2", "space_group": "P-1", "property": "plasma frequency and Fermi velocity", "method": {"name": "r²SCAN", "program": "The DFT code and BoltzTraP2 26.3.1", "known_error": "In our tests on 28 metals, its plasma frequencies missed the measured ones by 13% in the median and were mostly too high, most of all in the magnets Fe and FeSn, at 1.7 and 2.6 times the measured."}, "notes": ["BoltzTraP2 interpolated the bands from 6722 irreducible k-points. The sums over the Fermi surface are at 300 K, without spin–orbit coupling. The plasma frequency is Drude's, unscreened. All electrons are taken to have one mean free path λ, which isn't calculated. Correlations that make electrons heavier are left out."], "values": {"plasma_frequency_eV": 8.02, "rms_fermi_velocity_1e5_m_per_s": 11.3, "resistivity_times_mean_free_path_1e-16_ohm_m2": 8.88, "lowest_plasma_frequency_eV": 7.47, "highest_plasma_frequency_eV": 8.46, "resistivity_times_mean_free_path_along_best_axis_1e-16_ohm_m2": 8.07, "resistivity_times_mean_free_path_along_worst_axis_1e-16_ohm_m2": 9.93}, "structure": {"cell": {"a": 4.612, "b": 4.695, "c": 7.132, "alpha": 71.22, "beta": 73.76, "gamma": 60.97}, "sites": [["Cu", "2i", 0.1136, 0.7809, 0.6663], ["Cu", "2i", 0.3227, 0.3476, 1.0006], ["Au", "1a", 0, 0, 0], ["Au", "2i", 0.4566, 0.1284, 0.668], ["Zn", "2i", 0.2246, 0.5396, 0.3253]], "relaxed_in": "r²SCAN", "starting_structure": "a calculated one from the Alexandria database"}, "ground_state": {"method": "r²SCAN", "program": "dft", "energy_above_hull_meV_per_atom": 17, "magnetic_order": "none"}, "notes_on_the_results": {"notes": ["The plasma frequency is 8.46 eV at 9° from the normal to the ac plane, 8.09 at 13° from [101] and 7.47 at 16° from [10−1], with a root mean square of 8.02. On their own k-mesh, these sums have 0.27 states per eV and atom at the Fermi level.", "The resistivity times λ is 8.07 × 10⁻¹⁶ Ω m² at 4° from the normal to the ac plane, 8.83 at 13° from [101] and 9.93 at 13° from [10−1], with a harmonic mean of 8.88."]}, "run_times": {"this_property": ["r²SCAN single point with band energies, 15 runs (9 atoms, 420 k-points): from 20 s (bands at 302 k-points) to 32 s (bands at 960 k-points) on 16 vCPUs (AMD EPYC), summing to 6.3 min.", "BoltzTraP2, band interpolation and Boltzmann transport, 3 runs (9 atoms, 5 bands): from 12 s (786 irreducible k-points) to 36 s (2,422 irreducible k-points) on 4 vCPUs (Intel Xeon), summing to 61 s.", "BoltzTraP2, band interpolation and Boltzmann transport (9 atoms, 5 bands, 6,722 irreducible k-points): 2.3 min on 32 vCPUs (AMD EPYC).", "Together these used 3.0 vCPU-hours."]}}